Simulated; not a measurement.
{"formula": "CsCuScBr6", "space_group": "P1", "property": "effective masses", "method": {"name": "r²SCAN+rVV10 without spin–orbit coupling or phonons, as the bare bands' conductivity masses, averaged over each edge's carriers at 300 K", "program": "The DFT code and BoltzTraP2 26.3.1"}, "notes": ["A carrier's mass is the harmonic mean over directions.", "The distance to the next band is the least at one k-point, among the states within 0.1 eV of the edge.", "A density-of-states mass is that of one band with both spins which would hold as many carriers.", "The moments are held in their order, which a real crystal may have lost at 300 K. Another order, even of nearly the same energy, can halve or double a heavy mass.", "Coordinates of k are in the reciprocal axes of the conventional cell.", "The remaining notes are on the crystal's structure and ground state.", "Without a U, the gap in r²SCAN+rVV10 of a compound with moments on an open d shell can be several times too narrow.", "r²SCAN+rVV10 can choose the wrong magnetic order, or give one to a crystal that really has none."], "caution": "Some of these results are doubtful; see the notes after them.", "values": {"electron_mass_mₑ": 5.4, "electron_masses_by_direction_mₑ": {"at 7° from [110]": 2.8, "at 17° from [1−11]": 6.5, "at 18° from the normal to the ab plane": 30}, "electron_density_of_states_mass_mₑ": 4.7, "effective_density_of_conduction_states_at_300_K_per_cm3": 2.5e+20, "conduction_bottom_at": "near k = (−0.35, 0.32, 0.48)", "distance_to_the_next_conduction_band_of_its_spin_eV": 2.44, "distance_to_the_conduction_bottom_of_the_other_spin_eV": 2.49, "hole_mass_mₑ": 3.8, "hole_masses_by_direction_mₑ": {"at 13° from c": 2.9, "at 6° from [1−10]": 3.5, "at 20° from [111]": 6.8}, "hole_density_of_states_mass_mₑ": 2.5, "effective_density_of_valence_states_at_300_K_per_cm3": 9.9e+19, "valence_top_at": "Γ", "distance_to_the_next_valence_band_of_its_spin_eV": 0.16, "distance_to_the_valence_top_of_the_other_spin_eV": 0.06}, "structure": {"cell": {"a": 6.533, "b": 6.52, "c": 6.952, "alpha": 93.82, "beta": 101.43, "gamma": 103.64}, "sites": [["Cs", "1a", 0, 0, 0], ["Cu", "1a", 0.8766, 0.2906, 0.4343], ["Sc", "1a", 0.4707, 0.5619, 0.536], ["Br", "1a", 0.1053, 0.5677, 0.286], ["Br", "1a", 0.2063, 0.1947, 0.5843], ["Br", "1a", 0.4166, 0.771, 0.833], ["Br", "1a", 0.5567, 0.3448, 0.2206], ["Br", "1a", 0.6891, 0.8953, 0.4033], ["Br", "1a", 0.7956, 0.4458, 0.7472]], "relaxed_in": "r²SCAN+rVV10", "starting_structure": "a calculated one from the Alexandria database"}, "ground_state": {"method": "r²SCAN+rVV10", "program": "dft", "energy_above_hull_meV_per_atom": 58, "magnetic_order": "ferromagnetic", "kind_of_order_is_decided_in_this_method": false}, "notes_on_the_results": {"notes": ["HSE06 puts the valence top at zone-boundary point k = (0, 0, 0.5), so the holes' masses may differ from these.", "The gap of these bands, 0.70 eV, is well under HSE06's, 1.90, but HSE06 can overstate the gaps of such compounds, so either may be the nearer.", "The remaining notes are on the crystal's structure and ground state.", "The crystal's relaxation moved far from the starting structure.", "The magnetic order is undecided, since the lowest states are too close to rank with confidence.", "The gap depends on the order: in r²SCAN+rVV10 and on the same k-points, another state, with opposed spins and no net moment, has a gap that is 0.06 eV wider."], "on_the_method": {"known_error": "We have no test on magnets or on bands as narrow as its electrons' and holes', whose masses depend strongly on the functional, and whose real carriers often hop as small polarons."}}, "run_times": {"this_property": ["r²SCAN+rVV10 single point with band energies, 6 runs (9 atoms, 144 k-points, spin-polarised): from 29 s (bands at 91 k-points) to 73 s (bands at 320 k-points) on 16 vCPUs (Intel Xeon), summing to 4.8 min.", "BoltzTraP2, band interpolation and Boltzmann transport (9 atoms, 7 bands, 568 irreducible k-points): 7 s on 4 vCPUs (AMD EPYC).", "Together these used 78 vCPU-minutes."]}}